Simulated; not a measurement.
{"formula": "AgAu2AlTe4", "space_group": "I-42m", "property": "orbital make-up of the electronic states", "method": {"name": "r²SCAN+rVV10, with Löwdin's projections of the states", "program": "our DFT code", "known_error": "In our tests on 61 crystals, our DFT code and VASP agreed within 0.05 eV on a centre and 1 point on a share nine times in ten, but another choice of orbitals often changes a share by 10 to 60% of itself, and typically moves a centre by 0.1 eV, or by 0.3 for an early metal's d and 0.7 for a metal's p."}, "notes": ["Our DFT code projects the states on free atoms' orbitals, made orthogonal by Löwdin's method, and our own script averages over energy, so counts and shares are approximate.", "A shell's centre is the mean energy of the middle 80% of its filled states, over all its element's atoms, and its marks are the means around their 10% and 90% points. Its count includes its share of the bonds, so a formally empty shell has one too.", "Energies are from the Fermi level, and states are counted down to −12 eV, or −17 for Al 3p, Te 5s and Te 5p. A shell may have gaps between its marks, so its centre is a mean and needn't be a level. Weight in a distant band can pull a mark far out, and the centre too.", "Densities of states are of both spins, and are converged to about 5%, except beside narrow peaks and in dips. Those at the Fermi level are averaged over about 0.1 eV, so beside a steep edge they take in its tail.", "The rest of the states lies in shells that aren't named, such as most elements' outer s, or in no orbital, as between the atoms. Most metals' empty p shells aren't projected on, so their neighbours' counts and shares take in part of that weight.", "These states are calculated without spin–orbit coupling, which would split Au 5d and Te 5p."], "values": {"filled_shells": {"Ag 4d": {"electrons_per_atom": 9.8, "centre_eV": -4.27, "lower_mark_eV": -5.1, "upper_mark_eV": -2.7}, "Au 5d": {"electrons_per_atom": 9.7, "centre_eV": -4.14, "lower_mark_eV": -5.2, "upper_mark_eV": -1.9}, "Al 3p": {"electrons_per_atom": 1.9, "centre_eV": null, "lower_mark_eV": null, "upper_mark_eV": -1.3}, "Te 5s": {"electrons_per_atom": 1.8, "centre_eV": -11.57, "lower_mark_eV": -12.1, "upper_mark_eV": -6.9}, "Te 5p": {"electrons_per_atom": 4.4, "centre_eV": -3.0, "lower_mark_eV": -5.4, "upper_mark_eV": -0.6}}, "states_at_the_fermi_level_per_eV_per_atom": 0.61, "mean_states_per_eV_per_atom_in_ranges_from_the_fermi_level": {"−1.5 to 0 eV": 0.66, "−0.3 to 0 eV": 0.54, "0 to 0.3 eV": 0.58, "0 to 1.5 eV": 0.17}, "shares_at_the_fermi_level_percent": {"Te 5p": 71, "Au 5d": 17, "Ag 4d": 4, "Al 3p": 2, "Te 5s": 1, "the rest": 5}, "states_at_the_fermi_level_per_eV_per_atom_of_its_element": {"Ag 4d": 0.21, "Au 5d": 0.41, "Al 3p": 0.081, "Te 5s": 0.011, "Te 5p": 0.86}}, "structure": {"cell": {"a": 6.174, "c": 12.52}, "sites": [["Ag", "2a", 0, 0, 0], ["Au", "4d", 0, 0.5, 0.25], ["Al", "2b", 0, 0, 0.5], ["Te", "8i", 0.2433, 0.2433, 0.376]], "relaxed_in": "r²SCAN+rVV10", "starting_structure": "a calculated one from the Alexandria database"}, "ground_state": {"method": "r²SCAN+rVV10", "program": "our DFT code", "energy_above_hull_meV_per_atom": 117, "magnetic_order": "none"}, "notes_on_the_results": {"notes": ["Part of Al 3p lies far down, among the s bands, which pull its lower mark down to −11.6 eV, and can pull its centre too, which comes out at −5.10 eV, so neither is given as a value.", "Within 1.5 eV of the Fermi level the density of states, per eV and atom and averaged over about 0.1 eV, is highest (0.85) at the lower end of that range. Within 1.5 eV of the Fermi level it is lowest (0.000) at +1.20 eV."]}, "run_times": {"this_property": ["Our DFT code, r²SCAN+rVV10 single point with density of states (8 atoms, 7×7×7 k-mesh, 12×12×12 k-mesh for the density of states): 38 s on 16 vCPUs (AMD EPYC)."]}}